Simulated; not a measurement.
{"formula": "CuGaTe2", "space_group": "R3m", "property": "surface energy and work function", "of": {"face": "(0 1 -1 2)", "terminations": ["Te, with Te at 0.09 Å and Ga at 0.86 Å beneath it as cut", "Cu, with Ga at 0.11 Å beneath it as cut"]}, "method": {"name": "r²SCAN+rVV10 on a slab", "program": "dft", "known_error": "In our r²SCAN tests, work functions were 0.2 eV too low on average and up to 0.7 (37 faces of 16 crystals), and five elements' mean surface energies within 21% of measurement; compounds' are untested."}, "notes": ["The surface stress is rough: in our test on one face of a metal, it went from 0.8 to 1.9 N/m with the mesh and the thickness.", "The cut breaks 3.2 Cu–Te (2.53 Å) and 3.2 Ga–Te (2.72 Å) bonds per nm², for the two new faces together.", "The slab's two sides differ, so its energy and stress are their means, and any pair of numbers is in the order of the terminations.", "The slab is bare and stoichiometric. A learned potential (PET-OMat) chose its cut and starting positions, from which r²SCAN+rVV10 relaxed it, with its middle held. A reconstruction may have been missed, and no other thickness was tried.", "The values leave out spin–orbit coupling.", "The remaining notes are on the crystal's structure and ground state.", "r²SCAN+rVV10 puts Cu's and Ag's filled d levels too high, so such a compound's gap is typically 0.6 to 1.1 eV too narrow, and can close."], "caution": "Some of these results are doubtful; see the notes after them.", "structure": {"cell": {"a": 4.258, "c": 20.685}, "sites": [["Cu", "3a", 0, 0, 0], ["Ga", "3a", 0, 0, 0.4849], ["Te", "3a", 0, 0, 0.3617], ["Te", "3a", 0, 0, 0.8743]], "relaxed_in": "r²SCAN+rVV10", "starting_structure": "a calculated one from the Materials Project", "slab": {"atoms": 40, "thickness_A": 17.4, "surface_cell": {"a": 7.32, "b": 8.52, "gamma": 90.0}}}, "values": {"mean_surface_energy_J_per_m2": 0.47, "work_function_eV": [5.52, 4.38], "mean_tensile_surface_stress_averaged_over_directions_N_per_m": 0.4, "outer_atoms_move_out_from_slab_middle_A": [{"Te": -0.03}, {"Cu": -0.85}]}, "ground_state": {"method": "r²SCAN+rVV10", "program": "dft", "energy_above_hull_meV_per_atom": 61, "magnetic_order": "none"}, "notes_on_the_results": {"notes": ["Relaxing forms new Cu–Ga bonds of 2.58 Å, and doubles the face's cell.", "It moves Ga atoms by up to 1.3 Å, so the values are of a face that has rearranged, and may no longer end as it was cut.", "The remaining notes are on the crystal's structure and ground state.", "The crystal lies 61 meV per atom above another structure of this formula, a measured one (COD 1542204) in space group I-42d."]}, "run_times": {"this_property": ["The learned potential PET-OMat, first guess at the structure, which DFT may not use (4 atoms): 6 s on 4 vCPUs (AMD EPYC).", "The learned potential PET-OMat, screening and relaxations of candidate slabs, 3 runs (at most 112 atoms): from 38 s (1 face) to 1.9 min (12 faces) on 16 vCPUs (AMD EPYC), summing to 3.4 min.", "r²SCAN+rVV10 relaxation in a fixed cell, 5 runs (cell with vacuum): from 8 s (8 atoms, 81 k-points, 4 steps) to 3.2 min (32 atoms, 25 k-points, 6 steps) on 16 vCPUs (Intel Xeon), summing to 9.1 min.", "r²SCAN+rVV10 single point, 2 runs: 17 s (8 atoms, 169 k-points, cell with vacuum) and 49 s (4 atoms, 1,690 k-points) on 4 vCPUs (Intel Xeon).", "r²SCAN+rVV10 single point, 7 runs: from 51 s (8 atoms, 1,008 k-points) to 2.4 min (32 atoms, 56 k-points, cell with vacuum) on 16 vCPUs (Intel Xeon), summing to 11 min.", "Together these used 6.2 vCPU-hours.", "These runs were for 5 cuts of its faces together."]}}